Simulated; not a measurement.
{"material": "amorphous Si₇₅Mg₂₅ oxide", "nominal_atomic_percent": {"Mg": 9.09, "O": 63.64, "Si": 27.27}, "how_its_cells_were_made": "The learned potential PET-MAD-S 1.6 cooled 6 melts of about 99 atoms (starting temperature 3600 to 4400 K) at 79 to 96 K/ps, with its pressure corrected to DFT's, to 45% of their starting temperature, and then to 300 K in a few ps. VASP, in r²SCAN+rVV10 without spin, then relaxed each glass's atoms and volume at 0 K. Springs kept the hot anions from pairing. So fast a quench leaves more disorder than a real glass has, and the composition may really crystallise or unmix.", "cell": "Number 2 of 6. One cell's values scatter about the glass's.", "atoms_in_the_cell": {"Mg": 9, "O": 63, "Si": 27}, "structure": {"method": "A learned potential's quench, last relaxed in r²SCAN+rVV10 by our DFT code.", "cubic_cell_side_angstrom": 10.887, "positions_angstrom": {"Mg": [[4.81, 7.2, 3.52], [1.84, 3.9, 2.7], [1.82, 0.54, 0.89], [2.14, 8.58, 9.88], [2.76, 0.36, 7.05], [9.59, 4.99, 0.38], [7.2, 6.93, 0.24], [0.98, 3.32, 10.28], [4.13, 3.85, 4.51]], "O": [[2.26, 6.93, 6.4], [5.58, 0.31, 10.38], [7.24, 8.59, 7.14], [5.08, 3.08, 8.82], [0.31, 8.54, 10.71], [7.65, 3.54, 3.06], [0.2, 3.83, 1.32], [0.4, 1.33, 4.58], [3.66, 2.4, 0.16], [2.67, 8.14, 3.44], [4.53, 6.83, 7.49], [6.27, 6.95, 9.46], [7.16, 6.15, 6.11], [9.0, 7.94, 5.31], [3.94, 3.82, 2.51], [7.38, 2.1, 9.59], [9.79, 10.17, 4.17], [3.62, 0.85, 8.87], [2.65, 0.15, 3.86], [9.36, 5.58, 7.39], [0.26, 1.62, 0.03], [0.86, 4.57, 7.3], [5.0, 6.83, 1.64], [7.22, 4.19, 7.94], [2.49, 3.34, 8.98], [7.7, 5.22, 1.07], [6.04, 3.14, 0.99], [7.6, 10.55, 8.83], [7.21, 10.22, 2.89], [6.5, 8.18, 4.58], [2.38, 6.79, 1.16], [0.52, 8.79, 5.79], [4.06, 4.89, 0.14], [0.24, 7.57, 2.35], [1.01, 10.03, 1.85], [0.31, 6.8, 8.79], [1.71, 1.91, 2.28], [1.76, 2.01, 6.98], [4.74, 9.21, 8.81], [4.21, 1.17, 6.1], [8.3, 3.93, 5.57], [10.48, 4.42, 9.57], [9.29, 10.15, 6.73], [3.04, 9.38, 5.73], [6.63, 1.69, 7.17], [1.98, 9.23, 8.0], [4.38, 5.9, 4.95], [4.71, 9.47, 3.59], [9.32, 9.24, 1.59], [2.45, 2.91, 4.46], [7.96, 0.29, 0.55], [8.59, 1.57, 4.63], [3.33, 4.43, 6.68], [9.87, 1.36, 2.41], [3.7, 7.25, 10.01], [6.37, 10.78, 5.28], [3.07, 10.12, 10.74], [8.81, 2.99, 0.78], [6.08, 2.55, 4.83], [6.89, 8.73, 0.73], [1.75, 5.64, 3.45], [9.22, 6.79, 10.64], [9.35, 8.66, 8.8]], "Si": [[7.81, 9.78, 1.41], [3.77, 2.4, 9.41], [10.29, 2.35, 1.21], [4.3, 10.46, 9.76], [1.71, 6.99, 2.66], [9.89, 0.89, 3.94], [10.87, 8.92, 1.47], [8.02, 4.95, 6.77], [3.64, 6.05, 6.38], [3.88, 6.45, 0.59], [1.9, 8.49, 6.58], [7.68, 2.89, 4.51], [5.74, 1.27, 5.88], [4.48, 3.58, 1.05], [10.16, 7.67, 9.74], [9.91, 9.28, 5.5], [8.35, 9.51, 7.9], [7.49, 7.69, 5.82], [10.7, 5.31, 8.26], [1.84, 1.57, 3.86], [2.08, 3.51, 7.29], [6.6, 2.77, 8.36], [3.15, 9.56, 4.1], [7.49, 3.71, 1.47], [4.95, 7.55, 8.9], [6.25, 9.75, 4.06], [7.16, 0.56, 10.08]]}}, "density": {"method": "The volume that VASP's r²SCAN+rVV10 gave after the learned potential's quench.", "known_error": "It was 4% from the measured density (root mean square) in 45 oxide glasses and dense films.", "g_per_cm3": 2.55}, "thermal_conductivity": {"method": "Calculated by the harmonic theory of Allen and Feldman, in r²SCAN+rVV10 without spin, by our plane-wave PAW DFT code. That relaxed the cell's atoms again at its volume, to 0.003 eV/Å, and found its force constants by perturbation theory, at 500 eV and Γ. They were interpolated to 4×4×4 wavevectors, with the long-ranged forces of the Born charges. A mode's diffusivity sums its couplings to the others by the heat flux, and we gave that sum's delta function a Gaussian's standard deviation of 1.5 meV, which is four spacings of the lower half of the modes. The modes have Bose–Einstein statistics, and the structure is frozen at every temperature. Anharmonicity, the long free paths of sound waves, any electrons' heat and a film's interfaces are left out.", "known_error": "It usually reads low, and it failed its check on films. For about 55 bulk oxide glasses at room temperature, it gave a median 0.8 of the measured value, and 0.65 to 1.1 for eight in ten. About a quarter of those were measured as diffusivities, which we multiplied by our own heat capacities. For 19 oxide and nitride films the median was 0.8 too, but that range was 0.5 to 1.6, and it predicted the changes between one laboratory's films no better than assuming none. In–Zn and In–Ga–Zn oxides read 0.45 to 0.75, and no oxide of Hf or Zr could be checked. Other temperatures are nearly unchecked, and the cold values can be much lower still, as Si₃N₄'s was at 100 K.", "cautions": ["Some of these results are doubtful; see the notes after them."], "at_300_k_w_per_m_k": 1.03, "along_x_y_and_z_at_300_k_w_per_m_k": [1.07, 1.06, 0.969], "by_temperature_w_per_m_k": {"100 K": 0.5, "150 K": 0.71, "200 K": 0.855, "250 K": 0.957, "300 K": 1.03, "400 K": 1.13, "500 K": 1.19, "600 K": 1.23}, "notes_on_the_results": {"cautions": ["In this cell, some interpolated modes away from Γ are imaginary, and are left out."]}}, "dielectric_response": {"method": "Perturbation theory in r²SCAN+rVV10 by our DFT code, on a shifted 2×2×2 mesh, with the ions' part from the harmonic modes at Γ. One soft mode can dominate that part in a cell.", "known_error": "These weren't themselves checked against measurements. In 356 oxide cells both constants were a median 2% above those of a method in VASP, whose static constant erred by about 25% against measured oxides. That one was 1.6 to 1.8 times too high for five of nine films with much La or Zr, and only 0.4 to 0.6 of the four highest measured constants, those of Nb₂O₅, SrTa₂O₆, LaLuO₃ and a bismuth borate.", "electronic_dielectric_constant": 2.39, "static_dielectric_constant": 5.68, "mean_born_charges_e": {"Mg": 2.01, "O": -1.66, "Si": 3.21}}, "run_times": ["r²SCAN+rVV10 relaxation, perturbation theory with a field and Allen–Feldman sums in our DFT code (99 atoms): 450 s on 16 vCPUs (AMD EPYC)."]}